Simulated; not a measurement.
{"formula": "Li5CrCl8", "space_group": "Cmmm", "property": "band gap", "method": {"name": "HSE06, without phonons or spin–orbit coupling", "program": "dft", "known_error": "In our tests on 44 magnetic insulators of 3d metals, HSE06 missed the measured gap, mostly an edge of absorption, by 0.7 eV on average, and was usually too wide."}, "notes": ["The least direct gap is taken within one spin.", "Excitations within a partly filled d shell can absorb light far below this gap.", "Coordinates of k are in the reciprocal axes of the conventional cell.", "The remaining notes are on the crystal's structure and ground state.", "r²SCAN+U can choose the wrong magnetic order, or give one to a crystal that really has none."], "caution": "The crystal's structure or ground state is in some doubt; see the notes after the results.", "values": {"band_gap_eV": 4.19, "gap_type": "indirect", "valence_top_at": "zone-boundary point k = (0.5, 0.5, 0)", "conduction_bottom_at": "zone-boundary point k = (0.5, 0.5, 0.5)", "least_direct_gap_eV": 4.34, "least_direct_gap_at": "zone-boundary point k = (0.5, 0.5, 0)", "sizes_of_the_largest_moments_within_atomic_spheres_μB": {"Cr": 2.78}}, "structure": {"cell": {"a": 7.239, "b": 10.158, "c": 7.229}, "sites": [["Li", "2a", 0, 0, 0], ["Li", "8m", 0.25, 0.25, 0.233], ["Cr", "2d", 0, 0, 0.5], ["Cl", "4i", 0, 0.2482, 0], ["Cl", "4j", 0, 0.233, 0.5], ["Cl", "8o", 0.2303, 0, 0.2683]], "relaxed_in": "r²SCAN+U (U = 1 eV on Cr)", "starting_structure": "a calculated one from the Materials Project"}, "ground_state": {"method": "r²SCAN+U", "program": "dft", "energy_above_hull_meV_per_atom": 0, "band_gap_eV": 3.0, "magnetic_order": "ferromagnetic", "kind_of_order_is_decided_in_this_method": false}, "notes_on_the_results": {"notes": ["Both edges belong to the majority spin.", "The remaining notes are on the crystal's structure and ground state.", "The magnetic order is undecided, since the lowest states are too close to rank with confidence.", "The gap depends on the order: in r²SCAN+U and on the same k-points, another state, with opposed spins and no net moment, has a gap that is 0.07 eV wider."]}, "run_times": {"this_property": ["HSE06 single point with band energies (14 atoms, 36 k-points, bands at 5 k-points, spin-polarised): 25 s on 16 vCPUs (AMD EPYC)."]}}